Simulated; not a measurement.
{"formula": "RbPH2Cl8", "space_group": "P-1", "property": "spin–orbit splittings at the band edges", "method": {"name": "r²SCAN with spin–orbit coupling", "program": "dft", "known_error": "In our tests on 11 semiconductors with no atom heavier than tellurium, r²SCAN's split-off energies were typically 5% under the measured ones (in Carrier and Wei, arXiv:cond-mat/0403409), while its gaps are usually too narrow, and its spin splittings have had only one test against measurement (Sakano et al., arXiv:1205.3005)."}, "notes": ["The bands, and so the gap, were made self-consistent with spin–orbit coupling, with no atom moved.", "The crystal has an inversion, which with time reversal keeps every level twofold, so no band's spins are split.", "Coordinates of k are in the reciprocal axes of the conventional cell.", "The remaining notes are on the crystal's structure and ground state.", "The gap of a halide in r²SCAN+rVV10 is typically 25 to 35% too narrow, by our tests."], "caution": "The crystal's structure or ground state is in some doubt; see the notes after the results.", "values": {"r²SCAN_gap_without_the_coupling_eV": 2.36, "r²SCAN_gap_with_the_coupling_eV": 2.36, "valence_top_at": "near k = (0.46, −0.12, 0.48)", "conduction_bottom_at": "Γ", "valence_spin_splitting_meV": 0, "valence_spin_splitting_coefficient_α_eV_Å": 0, "conduction_spin_splitting_meV": 0, "conduction_spin_splitting_coefficient_α_eV_Å": 0}, "structure": {"cell": {"a": 6.086, "b": 6.193, "c": 7.589, "alpha": 74.53, "beta": 83.72, "gamma": 83.23}, "sites": [["Rb", "1a", 0, 0, 0], ["P", "1g", 0, 0.5, 0.5], ["H", "2i", 0.3913, 0.2112, 0.2759], ["Cl", "2i", 0.0959, 0.5413, 0.7544], ["Cl", "2i", 0.1999, 0.1765, 0.5463], ["Cl", "2i", 0.2811, 0.6663, 0.3562], ["Cl", "2i", 0.4594, 0.2092, 0.1075]], "relaxed_in": "r²SCAN+rVV10", "starting_structure": "a calculated one from the Alexandria database"}, "ground_state": {"method": "r²SCAN+rVV10", "program": "dft", "energy_above_hull_meV_per_atom": 23, "magnetic_order": "none"}, "notes_on_the_results": {"notes": ["Without the coupling, neither edge is a threefold level that lies clear of the other bands, so no split-off energy is given.", "The remaining notes are on the crystal's structure and ground state.", "The crystal's strongest bonds, judged by their lengths, formed layers before its relaxation, and now form a three-dimensional network."]}, "run_times": {"this_property": ["r²SCAN single point (12 atoms, 36 k-points): 14 s on 4 vCPUs (Intel Xeon).", "r²SCAN single point (12 atoms, 144 k-points): 8 s on 16 vCPUs (AMD EPYC).", "r²SCAN single point with band energies, 2 runs (12 atoms, 36 k-points): 10 s (bands at 150 k-points) and 10 s (bands at 52 k-points) on 16 vCPUs (Intel Xeon).", "r²SCAN single point with band energies (12 atoms, 36 k-points, bands at 30 k-points): 18 s on 4 vCPUs (Intel Xeon).", "r²SCAN+SOC single point with band energies (12 atoms, 36 k-points, with a search for the band edges over many further k-points): 17 s on 16 vCPUs (Intel Xeon).", "Together these used 14 vCPU-minutes."]}}